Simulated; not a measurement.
{"series": "Capture at the (+2/+1) level of defects on a site of Ga in In₀.₅Ga₀.₅As, with In and Ga in alternate (001) planes (the real alloy is mostly random)", "what_changes": "the atom that is put in", "about": "These values are gathered from the members' own records, and the series may have further members that aren't given here. A pair of members is compared in the methods that have both. The methods disagree on it if two put it in opposite orders, each by more than any stated margin, and it's otherwise too close to tell if one is within that margin. Signs are counted likewise. A percentage is null where the mean size is within the margin. Agreement between methods doesn't show that they're right.", "quantities": [{"quantity": "the level above the valence band, in eV", "methods_and_checks": ["DFT, in supercells of 120 to 224 sites, with the screened hybrid HSE06, r²SCAN with 1/ε∞ of exact exchange (DD-r²SCAN), the middle-range hybrid HISS and plain r²SCAN. Each has its own band edges and its own curves, along the line between the two charges' minima. A small v is a vacancy. HSE06's levels passed their lab check, missing 55 measured ones, mostly in Si, Ge and GaN, by 0.13 eV on average (10% of the gap), while HISS's and r²SCAN's failed it. HSE06's differences within a host missed by 0.14 eV, nearly their own mean size, its only three in oxides were about 0.4 eV too shallow, and no gate oxide or silicon nitride was checked."], "members": [{"member": "As_Ga", "DD-r²SCAN": 0.21, "HISS": 0.44, "r²SCAN": 0.01}, {"member": "Sb_Ga", "HSE06": 0.52, "DD-r²SCAN": 0.46, "HISS": 0.71}, {"member": "Ta_Ga", "HISS": 0.1, "r²SCAN": 0.02}, {"member": "Ir_Ga", "note": "It's outside the gap in r²SCAN.", "HSE06": 0.04, "DD-r²SCAN": 0.08, "HISS": 0.05, "r²SCAN": -0.03}]}, {"quantity": "the mean of the two charges' relaxation energies, in eV", "methods_and_checks": ["DFT, in supercells of 120 to 224 sites, with the screened hybrid HSE06, r²SCAN with 1/ε∞ of exact exchange (DD-r²SCAN), the middle-range hybrid HISS and plain r²SCAN. Each has its own band edges and its own curves, along the line between the two charges' minima. A small v is a vacancy. These missed their lab check: 20 in HSE06, mostly in GaN, were too large by 0.17 eV on average (53% of their mean), as an offset and not a factor, though changes within a host were good to 28%."], "members": [{"member": "As_Ga", "HSE06": 0.17, "DD-r²SCAN": 0.17, "HISS": 0.19, "r²SCAN": 0.15}, {"member": "Sb_Ga", "HSE06": 0.18, "DD-r²SCAN": 0.19, "HISS": 0.21, "r²SCAN": 0.17}, {"member": "Ta_Ga", "DD-r²SCAN": 0.12, "HISS": 0.15}, {"member": "Ir_Ga", "HSE06": 0.15, "HISS": 0.18, "r²SCAN": 0.12}]}, {"quantity": "the classical barrier to capturing an electron, in eV, where the level is in the gap and the curves give one under 2.5", "methods_and_checks": ["DFT, in supercells of 120 to 224 sites, with the screened hybrid HSE06, r²SCAN with 1/ε∞ of exact exchange (DD-r²SCAN), the middle-range hybrid HISS and plain r²SCAN. Each has its own band edges and its own curves, along the line between the two charges' minima. A small v is a vacancy. These missed their lab check: half of 16 in HSE06 were 0.12 to 2.3 eV where the measured activation energy is under 0.09, so a high one doesn't show that the real capture is slow."], "members": [{"member": "As_Ga", "HSE06": 0.05, "r²SCAN": 0.03}, {"member": "Sb_Ga", "HSE06": 0.01, "DD-r²SCAN": 0.0, "HISS": 0.0, "r²SCAN": 0.02}, {"member": "Ta_Ga", "r²SCAN": 0.07}, {"member": "Ir_Ga", "note": "HSE06's, DD-r²SCAN's and HISS's rest on an extended curve."}]}, {"quantity": "the classical barrier to capturing a hole, in eV, where the level is in the gap and the curves give one under 2.5", "methods_and_checks": ["DFT, in supercells of 120 to 224 sites, with the screened hybrid HSE06, r²SCAN with 1/ε∞ of exact exchange (DD-r²SCAN), the middle-range hybrid HISS and plain r²SCAN. Each has its own band edges and its own curves, along the line between the two charges' minima. A small v is a vacancy. These missed their lab check: half of 16 in HSE06 were 0.12 to 2.3 eV where the measured activation energy is under 0.09, so a high one doesn't show that the real capture is slow."], "members": [{"member": "As_Ga", "HSE06": 0.02, "DD-r²SCAN": 0.0, "HISS": 0.09, "r²SCAN": 0.03}, {"member": "Sb_Ga", "DD-r²SCAN": 0.08, "r²SCAN": 0.01}, {"member": "Ta_Ga", "HSE06": 0.0, "DD-r²SCAN": 0.0, "HISS": 0.0, "r²SCAN": 0.02}, {"member": "Ir_Ga", "HSE06": 0.02, "DD-r²SCAN": 0.01, "HISS": 0.03}]}]}